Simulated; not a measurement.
{"formula": "Mg2CoH5", "space_group": "P4/nmm", "property": "Bader charges", "method": {"name": "r²SCAN, with Bader's analysis of the density", "program": "our DFT code", "known_error": "In our tests on over 100 crystals, our DFT code's and VASP's mean charges of an element differed by 0.01 e in the median, and by about 0.3 e at most, in perchlorates, where our DFT code's match a calculation with all the electrons."}, "notes": ["Sites are numbered by element in the order of the structure's list, and are given only where an element's atoms differ by 0.05 e or more.", "A Bader charge is not an oxidation state: in a salt it's usually smaller, and in an alloy it also counts how the atoms share the space.", "Our own script averages the atoms' charges, and gives any maximum of the density on a bond between two like atoms of a non-metal or metalloid to those atoms."], "caution": "The crystal's structure or ground state is in some doubt; see the notes after the results.", "structure": {"origin_choice": 2, "cell": {"a": 4.415, "c": 6.542}, "sites": [["Mg", "2a", 0.75, 0.25, 0], ["Mg", "2b", 0.75, 0.25, 0.5], ["Co", "2c", 0.25, 0.25, 0.2422], ["H", "2c", 0.25, 0.25, 0.0062], ["H", "8j", 0.0092, 0.0092, 0.2704]], "relaxed_in": "r²SCAN", "starting_structure": "a calculated one from the Materials Project"}, "values": {"mean_charges_e": {"Mg": 1.67, "Co": -0.43, "H": -0.58}, "charges_of_unlike_sites_e": {"H1": -0.63, "H2": -0.57}, "mean_basin_volumes_Å3": {"Mg": 5.6, "Co": 15.3, "H": 7.4}}, "ground_state": {"method": "r²SCAN", "program": "our DFT code", "energy_above_hull_meV_per_atom": 0, "magnetic_order": "none"}, "notes_on_the_results": {"notes": ["The remaining notes are on the crystal's structure and ground state.", "In r²SCAN, a gap as narrow as this crystal's is often half the real one, or less."]}, "run_times": {"this_property": ["Our DFT code, r²SCAN single point with Bader charges (16 atoms, 294 k-points): 12 s on 4 vCPUs (AMD EPYC)."]}}